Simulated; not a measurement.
{"formula": "SrMnTi(PO4)3", "space_group": "Cc", "property": "refractive index and optical absorption", "method": {"name": "r²SCAN+U by independent particles, moved to HSE06's gap, without excitons, local fields, phonons or spin–orbit coupling", "program": "dft", "known_error": "We have no test on magnets, and in our tests on 54 other crystals with direct gaps over 1.2 eV, it missed the refractive index measured below the gap by 3% on average."}, "notes": ["The onsets share the error of HSE06's gap. In our tests on 44 magnetic insulators of 3d metals, HSE06 missed the measured gap, mostly an edge of absorption, by 0.7 eV on average, and was usually too wide.", "Coordinates of k are in the reciprocal axes of the conventional cell.", "The remaining notes are on the crystal's structure and ground state.", "In our tests on oxides, the gap in r²SCAN with a U missed measured ones by 0.5 eV on average, and was about as often too wide as too narrow.", "r²SCAN+U can choose the wrong magnetic order, or give one to a crystal that really has none.", "With a U, an order of the d orbitals can distort a crystal far more than it really does."], "caution": "Some of these results are doubtful; see the notes after them.", "structure": {"cell": {"a": 14.867, "b": 8.398, "c": 9.18, "beta": 124.82}, "sites": [["Sr", "4a", 0, 0.2334, 0], ["Mn", "4a", 0.1446, 0.2468, 0.4444], ["Ti", "4a", 0.3552, 0.252, 0.0457], ["P", "4a", 0.1045, 0.1011, 0.7425], ["P", "4a", 0.2488, 0.4642, 0.2337], ["P", "4a", 0.3941, 0.1044, 0.7477], ["O", "4a", 0.0102, 0.1908, 0.7318], ["O", "4a", 0.0926, 0.1016, 0.5683], ["O", "4a", 0.099, 0.0743, 0.2819], ["O", "4a", 0.1685, 0.4302, 0.576], ["O", "4a", 0.18, 0.3467, 0.2548], ["O", "4a", 0.2099, 0.1791, 0.8981], ["O", "4a", 0.2953, 0.1836, 0.5873], ["O", "4a", 0.3267, 0.4392, 0.9067], ["O", "4a", 0.3279, 0.376, 0.2028], ["O", "4a", 0.391, 0.0781, 0.2242], ["O", "4a", 0.4012, 0.1311, 0.921], ["O", "4a", 0.4947, 0.172, 0.7621]], "relaxed_in": "r²SCAN+U (U = 1.7 eV on Mn and 1.4 eV on Ti)", "starting_structure": "a guess, made by putting other elements into a known structure and scaling its cell"}, "values": {"refractive_index_at_long_wavelengths": 1.78, "electronic_permittivity": 3.18, "refractive_index_at_589_nm": 1.84, "refractive_index_at_589_nm_by_polarisation": {"at 7° from a": 1.81, "along b": 1.85, "nearly perpendicular to the ab plane": 1.87}, "birefringence_at_long_wavelengths": 0.053, "birefringence_at_589_nm": 0.059, "abbe_number": 15, "onset_of_direct_absorption_at_1_per_μm_eV": 2.91, "onset_above_band_gap_eV": 0.14, "onset_of_direct_absorption_at_10_per_μm_eV": 3.36, "direct_absorption_at_589_nm_per_μm": 0, "efficiency_of_an_ideal_solar_cell_0.5_μm_thick_by_direct_absorption_percent": 5.4}, "ground_state": {"method": "r²SCAN+U", "program": "dft", "energy_above_hull_meV_per_atom": 21, "magnetic_order": "ferromagnetic"}, "notes_on_the_results": {"notes": ["Every transition is moved up by 1.60 eV, which makes the least direct gap 2.77 eV, as in HSE06. That is also its band gap.", "The transition across r²SCAN+U's least direct gap, at the zone-boundary point k = (1, 0, 0), is forbidden or nearly so: its Kane energy 2|p|²/m is under 0.01 eV. No transition at that point up to 3.0 eV higher has a mean Kane energy of 1 eV.", "Some polarisation reaches 1 per μm at 2.86 eV, and at 3.29 eV all of them do, a spread of 0.43 eV. The first polarisation lies at 3° from c and the last nearly perpendicular to the bc plane, 89° apart.", "Up to 10 eV, the mean ε₂, smoothed by 0.1 eV, has 5 peaks, of which the lowest in energy and the most prominent are 1.4 at 3.4 eV, 0.78 at 4.3 eV, 2.6 at 5.6 eV and 1.9 at 7.0 eV.", "Sunlight (AM1.5G) offers 3.3 mA/cm² above the band gap of 2.77 eV, of which a film 500 nm thick on a mirror, with no reflection at its front, absorbs 2.4. With only the radiative loss of a perfect absorber with that gap, a film's efficiency would be 5.4%. That is as uncertain as the absorption near the edge.", "The shift exceeds the gap that it corrects, so the strength of the absorption near the edge is uncertain. Where that absorption is strong, the index is uncertain too, even at long wavelengths. In a magnet one shift for all transitions is crude, and those within an ion's own shell, which colour many such crystals, are missing.", "The remaining notes are on the crystal's structure and ground state.", "The crystal's relaxation began in space group R3c with 36 atoms in the primitive cell, and didn't keep that symmetry.", "The gap depends on the magnetic order: on the k-points of the final runs in r²SCAN+U, an order with opposed spins at +3.5 meV per Mn has a gap about 0.4 eV wider than the given order's."]}, "run_times": {"this_property": ["HSE06 single point with band energies (36 atoms, 16 k-points, bands at 3 k-points, spin-polarised): 95 s on 16 vCPUs (AMD EPYC).", "r²SCAN+U single point with independent-particle optics (36 atoms, 96 k-points, 48-point k-mesh for the optics, 261 bands, k·p interpolation between the k-points, spin-polarised): 3.5 min on 16 vCPUs (AMD EPYC).", "r²SCAN+U single point with independent-particle optics (36 atoms, 96 k-points, 1 k-point for the optics, 76 empty bands, spin-polarised): 2.8 min on 16 vCPUs (AMD EPYC).", "Together these used 2.1 vCPU-hours."]}}